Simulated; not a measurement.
{"formula": "Ca3Pt8In", "space_group": "R3m", "property": "optical response and colour of a metal", "method": {"name": "r²SCAN", "program": "dft", "known_error": "In our tests on 21 metals, its reflectance near 633 nm missed the measured one by 4 percentage points in the median, but by 19 to 28 in copper, TiN and AuAl₂, and in an earlier test by 38 in VN."}, "notes": ["The spectrum is that of independent particles, without local fields or spin–orbit coupling. The free electrons' damping isn't calculated, but taken as 0.1 eV. The transitions between bands are smeared by 0.1 eV, and their lifetimes, which would smooth peaks and dips, are left out.", "A reflectance is a flat surface's at normal incidence, and the colour is that of its mirror reflection in daylight. They and ε are means over polarisations. The film is free-standing and has that mean ε, and the sunlight is AM1.5G. The sphere is far smaller than the wavelength, and a value for a range is a mean over photon energy. The dip is the lowest clear local minimum from 390 to 750 nm, and its place is only rough.", "The lowest plasmon is taken as the first energy at which ε₁ rises through zero with an ε₂ under 2, or under 5 if that zero is sharp."], "structure": {"cell": {"a": 5.389, "c": 26.413}, "sites": [["Ca", "3a", 0, 0, 0], ["Ca", "3a", 0, 0, 0.1276], ["Ca", "3a", 0, 0, 0.5054], ["Pt", "3a", 0, 0, 0.3148], ["Pt", "3a", 0, 0, 0.8149], ["Pt", "9b", 0.1665, 0.8335, 0.8985], ["Pt", "9b", 0.1675, 0.8325, 0.3981], ["In", "3a", 0, 0, 0.6281]], "relaxed_in": "r²SCAN", "starting_structure": "a calculated one from the Alexandria database"}, "values": {"unscreened_plasma_energy_of_free_electrons_eV": 3.73, "least_unscreened_plasma_energy_over_polarisations_eV": 3.54, "polarisation_of_plasmon_and_onset": "none, as they are those of the mean ε", "lowest_plasmon_eV": null, "interband_onset_eV": null, "reflectance_percent": {"450 nm": 54, "550 nm": 56, "633 nm": 57, "650 nm": 57}, "permittivity_at_633_nm": {"ε1": -2.6, "ε2": 21}, "dip_in_reflectance": {"wavelength_nm": 440, "reflectance_percent": 53}, "interband_ε2": {"0.5 eV": 68, "0.75 eV": 48, "1 eV": 48, "1.25 eV": 31, "1.5 eV": 26, "2 eV": 20, "3 eV": 16, "5 eV": 7.1}, "plasmonic_quality_−ε1/ε2_at_633_nm": 0.12, "colour_CIELAB": {"L*": 80, "a*": 0, "b*": 1, "C*": 1}, "sunlight_absorbed_by_an_opaque_piece_percent": 39, "daylight_through_a_10_nm_film_percent": 22, "width_of_hyperbolic_range_eV": 0.0, "absorption_of_a_small_sphere_in_water_um2_per_um3": {"400 to 700 nm": 15, "700 to 1350 nm": 4.9}, "mean_interband_ε2_from_800_to_2500_nm": 41}, "ground_state": {"method": "r²SCAN", "program": "dft", "energy_above_hull_meV_per_atom": 12, "magnetic_order": "none"}, "notes_on_the_results": {"notes": ["The free electrons' plasma energy is 3.73 eV (3.8 across c and 3.5 along c). The mean ε₁ first rises through zero at 7.40 eV, but with an ε₂ of 4.0 that is too damped to count as a plasmon. With such a loss a zero counts only if its width is under a fifth of its energy, and this one's width is 6.16 eV. The mean ε has no plasmon up to 24 eV.", "The mean ε₂ of the transitions between bands is already over 1 at 0.3 eV, the lowest energy that is looked at, so no onset is given.", "At 633 nm, depending on the polarisation, it reflects 56% across c and 60% along c, a contrast of 4 points.", "The absorption of a small sphere of it in water has no strong, clear peak between 0.5 and 5 eV, but rises to 71 μm² per μm³ by 5 eV. The sphere's plasmon needs ε₁ near −3.5 and a small ε₂.", "From 7.31 eV to 7.47 eV, ε₁ is negative for one polarisation and positive for another, and that is the widest of several such stretches. But to count as hyperbolic it has to be larger in size than ε₂ in both, and no such range is 0.05 eV wide. Within that stretch it comes nearest at 7.36 eV, where ε is −0.15 + 4.1i across c and 0.14 + 3.9i along c."]}, "run_times": {"this_property": ["r²SCAN single point with independent-particle optics (12 atoms, 256 k-points, 215 bands, k·p interpolation between the k-points): 2.7 min on 4 vCPUs (AMD EPYC)."]}}